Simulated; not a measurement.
{"formula": "Hf6NbIn5", "space_group": "Cmmm", "property": "electric field gradients and quadrupole couplings", "method": {"name": "r²SCAN", "program": "dft", "known_error": "In our tests on 74 crystals, 83 quadrupole couplings of various elements lay typically 10% from the measured ones, and within 25% four times in five, though small ones can be far off."}, "notes": ["The gradients are for atoms at rest. Vzz is the tensor's principal value of largest size. A coupling is the size of eQVzz/h, for the isotope's tabulated quadrupole moment Q (Stone, IAEA, INDC(NDS)-0833, 2021). A site's number counts its element's sites in the structure's order.", "Spin–orbit coupling is left out, which can move the gradients at and beside Hf and In. In our tests it moved some heavy elements' by next to nothing, and Bi's in Bi₂Se₃ by over half."], "caution": "Some of these results are doubtful; see the notes after them.", "structure": {"cell": {"a": 4.403, "b": 13.614, "c": 8.478}, "sites": [["Hf", "4k", 0, 0, 0.2393], ["Hf", "8n", 0, 0.3349, 0.242], ["Nb", "2b", 0.5, 0, 0], ["In", "2c", 0.5, 0, 0.5], ["In", "4i", 0, 0.1621, 0], ["In", "4j", 0, 0.1678, 0.5]], "relaxed_in": "r²SCAN", "starting_structure": "a calculated one from the Alexandria database"}, "values": {"sites": {"Hf1": {"Vzz_1e21_V_per_m2": -16.1, "asymmetry": 0.72, "isotope": "177Hf", "quadrupole_coupling_size_MHz": 1309, "highest_NQR_line_MHz": 265}, "Hf2": {"Vzz_1e21_V_per_m2": 13.4, "asymmetry": 0.7, "isotope": "177Hf", "quadrupole_coupling_size_MHz": 1091, "highest_NQR_line_MHz": 222}, "Nb": {"Vzz_1e21_V_per_m2": -4.87, "asymmetry": 0.69, "isotope": "93Nb", "quadrupole_coupling_size_MHz": 37.7, "highest_NQR_line_MHz": 6.04}, "In1": {"Vzz_1e21_V_per_m2": -10.1, "asymmetry": 0.26, "Vzz_axis": "along c", "isotope": "115In", "quadrupole_coupling_size_MHz": 188, "highest_NQR_line_MHz": 31.1}, "In2": {"Vzz_1e21_V_per_m2": -5.98, "asymmetry": 0.5, "Vzz_axis": "along c", "isotope": "115In", "quadrupole_coupling_size_MHz": 112, "highest_NQR_line_MHz": 18.2}, "In3": {"Vzz_1e21_V_per_m2": -11.8, "asymmetry": 0.21, "Vzz_axis": "along c", "isotope": "115In", "quadrupole_coupling_size_MHz": 221, "highest_NQR_line_MHz": 36.7}}}, "ground_state": {"method": "r²SCAN", "program": "dft", "energy_above_hull_meV_per_atom": 23, "magnetic_order": "none"}, "notes_on_the_results": {"notes": ["By Löwdin's projections, In1's p orbital along the axis of Vzz holds 0.92 electrons, and the two across it 0.73 each on average; In2's p orbital along the axis of Vzz holds 0.90 electrons, and the two across it 0.80 each on average; In3's p orbital along the axis of Vzz holds 0.93 electrons, and the two across it 0.74 each on average. These counts move charge from anions to cations, so they compare only between sites with like neighbours, and to about 0.03 electron. In our tests an imbalance of under 0.2 electron followed the gradient poorly.", "At Hf1, Hf2 and Nb, a coarser mesh of k-points may change the gradient by up to a quarter, or by 0.04 × 10²¹ V/m² where it is small."]}, "run_times": {"this_property": ["r²SCAN single point with electric field gradients, 2 runs (12 atoms): 25 s (400 k-points) and 33 s (750 k-points) on 16 vCPUs (Intel Xeon).", "r²SCAN single point (12 atoms, 400 k-points): 19 s on 16 vCPUs (AMD EPYC).", "Together these used 21 vCPU-minutes."]}}